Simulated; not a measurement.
{"material": "amorphous SiO₂/largely crystalline HfO₂ with an oxide layer of 75% Sr and 25% Eu", "family": "dipole layers between amorphous silica and largely crystalline hafnia", "design": {"dopant": "Eu", "codopant": "Sr", "share": 75}, "added_cations_1e14_per_cm2": {"Eu": 1.81, "Sr": 5.44}, "method": "Learned potentials made this structure. NEP89 quenched the two films, and PET-MAD relaxed them, and then, with every mass set to 25 u, melted the middle of the stack at 5000 K, held it at 3200 K for 4.5 ps, cooled it to 1400 K in 9 ps and then to 100 K, and relaxed it. r²SCAN in VASP at 420 eV (PAW, Γ point, dipole correction) then relaxed it for up to 12 steps, towards 0.12 eV/Å. Atoms tagged 0 stayed where the potentials put them, and those tagged 2 moved as one body. A threshold shift is the vacuum step of a blank, which is the same stack with a layer of HfO₂, less this stack's. The learned potential is poor for open 4f shells, so it melted Y in place of Eu, and only the DFT relaxation tells the two apart. There Eu is trivalent, with its 4f electrons held in the core, so their levels are left out of the gap. Our DFT code has no PAW file of Eu, Gd or Yb with 4f in the core, so VASP calculated these cells. The undoped ones are our DFT code's.", "check_against_measurements": "This method missed its check: for six elements, differences between mean shifts were 0.32 V off, where 0.25 was allowed and predicting no change gives 0.44. That supports a large change's direction, and not its size. The other quantities are unchecked. No measured shift was compared for Eu. Measured with Sr alone, in other stacks: the most negative of five caps of unknown dose (Kirsch et al., Applied Physics Letters, 2008), whose shifts were 0.25 to 0.6 V in size (Sivasubramani et al., VLSI Symposium 2007).", "limits": "There is no silicon channel, gate metal or fixed charge, and the layer was put at the interface by hand. The potentials have no explicit long-range electrostatics. PET-MAD's energies favour large dipoles more than r²SCAN's do, so it probably exaggerates differences between layers. The slab's free faces can set its gap. The melt's height is fixed by an assumed volume for each oxide, which the added thickness mostly repeats.", "note": "This is one small glass. Its step scatters from glass to glass by 0.6 to 1.2 V, depending on the layer, so only the mean of many is a prediction. A state's shares are of its weight inside VASP's PAW spheres, and another division would give other shares.", "zero_of_the_shifts": "The blank only adds HfO₂ to HfO₂, which should shift nothing, yet its vacuum step lies 0.26 ± 0.05 V from that of the stack with no layer, for an unknown cause. So the zero of these shifts is unsure by about that much, and those from the blank were mostly more negative than the measured ones.", "threshold_shift_of_all_cells_V": {"mean": -1.008, "standard_error": 0.083, "cells": 128, "mean_from_the_stack_with_no_layer": -0.743}, "r2SCAN": {"vacuum_step_hafnia_less_silica_eV": -0.072, "slab_gap_eV": 3.726, "highest_filled_state_shares": {"O": 0.94, "Si": 0.0, "Hf": 0.03, "Sr": 0.01, "Eu": 0.03}, "lowest_empty_state_shares": {"O": 0.54, "Si": 0.4, "Hf": 0.01, "Sr": 0.01, "Eu": 0.03}, "threshold_shift_V": -1.513, "largest_force_left_eV_per_angstrom": 0.44, "dopants": {"Eu": {"effective_coordination_number": 5.86, "oxygen_bond_angstrom": 2.404, "share_of_its_oxygens_on_Si": 0.36, "share_of_its_oxygens_on_Hf": 0.73}, "Sr": {"effective_coordination_number": 5.67, "oxygen_bond_angstrom": 2.524, "share_of_its_oxygens_on_Si": 0.43, "share_of_its_oxygens_on_Hf": 0.75}}, "Si_O_Si_bridges": 43, "oxygens_on_one_Si": 10, "O_O_bonds": 0}, "structure_from_the_learned_potentials": {"cell_angstrom": [10.5, 10.5, 29.0], "elements": "O O Si O O O O Si O O O Si O O O Si O Si Si O O O O O O O Si O Si Si O O O Si O O Si O Si O Si O O O O Si O O Si O Si O O O O Si O O Si O O Si Si O O Si Si O Si Si O O O Hf O Hf O Hf Hf Hf Hf Hf O O O O O Hf O O O O O O O Hf O Hf O Hf O Hf O O Hf O Hf O Hf O O O Hf O O O O Hf O O O O O Hf O Hf Hf O O O Hf O Hf O O O O Hf O Hf O O O O O Sr Eu Sr Sr O O Sr Sr O O O O Eu O Sr O", "tags": "01110110011110011111010011011001010100000110011000001100011110110000110111122212122222121112121122212221112212111122212212121121121111112222212111111111111111111", "positions_angstrom": [[8.967, 6.445, 8.323], [1.092, 9.321, 12.003], [2.371, 2.679, 11.871], [4.843, 6.742, 9.972], [9.405, 0.626, 8.209], [8.733, 6.513, 12.582], [9.26, 4.962, 10.455], [9.169, 3.607, 6.454], [5.308, 5.463, 5.495], [6.168, 0.184, 14.03], [7.344, 8.859, 12.731], [7.529, 7.384, 11.998], [2.184, 7.632, 13.756], [7.286, 8.563, 8.087], [1.901, 3.538, 7.736], [1.384, 10.426, 10.87], [7.532, 0.188, 9.902], [2.05, 4.287, 9.146], [9.136, 10.456, 9.606], [2.439, 9.681, 9.788], [4.008, 9.13, 7.576], [3.617, 4.689, 9.229], [6.119, 5.39, 7.928], [0.86, 5.498, 8.996], [4.596, 8.691, 13.226], [8.852, 3.919, 12.774], [3.455, 10.267, 8.571], [8.365, 2.199, 14.688], [3.486, 8.396, 14.392], [6.698, 5.622, 6.376], [3.082, 10.198, 5.414], [10.379, 0.496, 10.505], [2.336, 0.606, 7.747], [5.853, 9.64, 12.87], [7.866, 4.524, 6.029], [2.266, 1.121, 11.446], [9.377, 0.523, 6.582], [7.292, 7.122, 6.02], [1.704, 3.716, 6.133], [3.676, 7.601, 5.28], [1.979, 0.696, 6.152], [5.448, 10.163, 11.368], [6.125, 6.692, 12.358], [3.804, 6.419, 7.46], [4.608, 0.813, 9.094], [5.566, 3.183, 11.813], [6.331, 3.208, 13.239], [8.884, 2.026, 6.13], [8.414, 7.812, 8.997], [9.402, 3.874, 8.039], [4.685, 5.792, 8.651], [0.396, 0.261, 6.005], [1.821, 3.484, 10.538], [4.006, 2.823, 12.155], [2.661, 4.949, 5.57], [9.754, 5.168, 8.944], [0.123, 4.007, 5.772], [0.603, 5.502, 12.31], [7.802, 3.534, 13.975], [5.715, 4.568, 11.027], [7.662, 7.495, 10.398], [7.172, 8.71, 6.453], [9.582, 5.18, 12.057], [6.164, 2.131, 10.759], [8.358, 9.813, 6.084], [4.127, 9.036, 5.959], [3.829, 6.07, 5.877], [2.122, 2.226, 5.577], [5.004, 5.965, 11.451], [5.949, 0.654, 10.194], [5.762, 9.239, 5.787], [9.548, 8.874, 9.42], [7.381, 4.882, 19.959], [9.28, 5.657, 19.551], [3.732, 6.927, 19.488], [3.842, 9.475, 22.185], [0.341, 5.593, 23.665], [2.089, 1.638, 23.288], [0.088, 2.52, 15.122], [7.338, 4.231, 22.195], [5.449, 5.697, 19.539], [2.09, 6.89, 23.293], [9.08, 5.641, 21.713], [7.342, 8.038, 23.72], [9.078, 0.39, 21.702], [0.34, 8.036, 23.716], [9.722, 8.351, 14.348], [0.34, 4.227, 22.19], [7.326, 9.631, 20.008], [8.82, 7.352, 18.622], [7.449, 1.704, 19.359], [5.593, 8.36, 21.904], [2.794, 9.833, 14.816], [2.089, 5.64, 21.71], [5.862, 9.936, 17.802], [0.158, 8.473, 18.252], [7.338, 2.786, 23.718], [7.34, 9.476, 22.185], [9.086, 3.114, 21.901], [9.002, 0.504, 19.596], [9.089, 8.36, 21.901], [0.339, 9.476, 22.187], [7.334, 0.344, 23.659], [0.407, 4.384, 20.048], [7.332, 8.581, 17.975], [1.742, 9.738, 18.038], [9.086, 1.64, 23.287], [5.588, 3.114, 21.904], [1.917, 0.496, 19.566], [5.591, 5.642, 21.712], [5.366, 4.596, 17.891], [4.147, 3.8, 15.654], [3.731, 3.399, 17.569], [1.722, 2.861, 13.322], [3.841, 0.341, 23.658], [2.092, 3.111, 21.898], [0.34, 2.784, 23.711], [0.602, 3.189, 18.097], [5.587, 0.391, 21.7], [3.84, 8.035, 23.716], [9.484, 4.708, 17.838], [2.09, 8.361, 21.901], [6.033, 7.113, 18.217], [5.592, 6.89, 23.298], [1.745, 2.626, 16.276], [0.874, 9.29, 14.022], [5.588, 1.636, 23.288], [7.636, 8.18, 16.029], [3.856, 4.392, 20.08], [0.332, 0.343, 23.658], [5.678, 0.609, 19.389], [0.23, 9.703, 20.114], [2.2, 5.704, 19.638], [0.088, 1.706, 19.445], [3.832, 10.192, 19.924], [2.121, 4.744, 17.886], [7.337, 5.594, 23.675], [9.089, 6.891, 23.297], [3.837, 2.783, 23.718], [3.84, 4.227, 22.192], [2.087, 0.388, 21.705], [10.419, 0.464, 14.498], [3.84, 5.593, 23.667], [2.413, 2.228, 18.757], [0.495, 7.496, 16.602], [7.481, 3.168, 17.423], [9.439, 6.345, 15.672], [3.926, 1.657, 14.623], [2.242, 5.145, 14.367], [0.626, 6.952, 19.516], [9.091, 9.877, 17.873], [1.944, 7.119, 11.253], [5.685, 5.897, 15.865], [4.056, 7.532, 15.591], [9.762, 2.264, 16.918], [5.012, 1.916, 18.032], [10.486, 4.538, 15.066], [8.3, 9.977, 14.842], [3.649, 5.798, 12.229], [3.838, 8.601, 17.778], [7.617, 4.731, 15.068]]}, "structure_after_r2SCAN": {"cell_angstrom": [10.5, 10.5, 29.0], "elements": "O O Si O O O O Si O O O Si O O O Si O Si Si O O O O O O O Si O Si Si O O O Si O O Si O Si O Si O O O O Si O O Si O Si O O O O Si O O Si O O Si Si O O Si Si O Si Si O O O Hf O Hf O Hf Hf Hf Hf Hf O O O O O Hf O O O O O O O Hf O Hf O Hf O Hf O O Hf O Hf O Hf O O O Hf O O O O Hf O O O O O Hf O Hf Hf O O O Hf O Hf O O O O Hf O Hf O O O O O Sr Eu Sr Sr O O Sr Sr O O O O Eu O Sr O", "tags": "01110110011110011111010011011001010100000110011000001100011110110000110111122212122222121112121122212221112212111122212212121121121111112222212111111111111111111", "positions_angstrom": [[8.967, 6.445, 8.323], [1.184, 9.405, 12.072], [2.374, 2.711, 11.819], [4.862, 6.755, 9.962], [9.405, 0.626, 8.209], [8.781, 6.489, 12.579], [9.244, 4.952, 10.443], [9.169, 3.607, 6.454], [5.308, 5.463, 5.495], [6.064, 0.312, 13.729], [7.29, 8.849, 12.624], [7.576, 7.359, 11.978], [2.187, 7.688, 13.72], [7.286, 8.563, 8.087], [1.901, 3.538, 7.736], [1.416, 10.441, 10.895], [7.545, 0.188, 9.91], [2.043, 4.309, 9.136], [9.154, 10.461, 9.616], [2.441, 9.678, 9.776], [4.008, 9.13, 7.576], [3.61, 4.701, 9.212], [6.119, 5.39, 7.928], [0.86, 5.498, 8.996], [4.656, 8.568, 13.196], [8.996, 3.872, 12.729], [3.455, 10.267, 8.571], [8.345, 2.312, 14.661], [3.478, 8.458, 14.342], [6.698, 5.622, 6.376], [3.082, 10.198, 5.414], [10.394, 0.496, 10.519], [2.336, 0.606, 7.747], [5.79, 9.609, 12.725], [7.866, 4.524, 6.029], [2.326, 1.17, 11.349], [9.377, 0.523, 6.582], [7.292, 7.122, 6.02], [1.704, 3.716, 6.133], [3.676, 7.601, 5.28], [1.979, 0.696, 6.152], [5.38, 9.992, 11.192], [6.213, 6.575, 12.353], [3.804, 6.419, 7.46], [4.608, 0.813, 9.094], [5.555, 3.19, 11.785], [6.383, 3.349, 13.158], [8.884, 2.026, 6.13], [8.414, 7.812, 8.997], [9.402, 3.874, 8.039], [4.685, 5.792, 8.651], [0.396, 0.261, 6.005], [1.81, 3.498, 10.501], [3.994, 2.888, 12.168], [2.661, 4.949, 5.57], [9.754, 5.168, 8.944], [0.123, 4.007, 5.772], [0.684, 5.553, 12.166], [7.842, 3.637, 13.879], [5.682, 4.531, 10.905], [7.673, 7.452, 10.382], [7.172, 8.71, 6.453], [9.666, 5.185, 12.02], [6.139, 2.037, 10.841], [8.358, 9.813, 6.084], [4.127, 9.036, 5.959], [3.829, 6.07, 5.877], [2.122, 2.226, 5.577], [5.044, 5.942, 11.417], [5.939, 0.606, 10.167], [5.762, 9.239, 5.787], [9.548, 8.873, 9.414], [7.752, 5.368, 19.543], [9.643, 6.146, 19.136], [4.032, 7.384, 19.137], [4.227, 9.964, 21.755], [0.726, 6.083, 23.235], [2.474, 2.128, 22.858], [0.097, 2.71, 14.907], [7.723, 4.72, 21.765], [5.804, 6.234, 19.189], [2.476, 7.38, 22.863], [9.466, 6.13, 21.283], [7.728, 8.528, 23.29], [9.463, 0.88, 21.272], [0.725, 8.526, 23.286], [9.609, 8.573, 13.936], [0.725, 4.717, 21.76], [7.751, 10.115, 19.616], [9.226, 7.719, 17.968], [7.86, 2.19, 19.138], [5.978, 8.85, 21.474], [2.935, 9.955, 14.682], [2.474, 6.129, 21.28], [6.326, 10.527, 17.39], [0.535, 9.0, 17.84], [7.723, 3.275, 23.288], [7.725, 9.966, 21.755], [9.472, 3.604, 21.471], [9.438, 1.047, 19.161], [9.474, 8.85, 21.471], [0.724, 9.965, 21.757], [7.72, 0.833, 23.229], [0.764, 4.887, 19.645], [7.712, 9.088, 17.668], [2.148, 10.191, 17.643], [9.471, 2.13, 22.857], [5.973, 3.604, 21.474], [2.33, 0.953, 19.168], [5.976, 6.132, 21.282], [5.768, 5.26, 17.465], [4.345, 4.044, 15.486], [4.195, 3.955, 17.437], [1.655, 2.908, 13.223], [4.227, 0.83, 23.228], [2.477, 3.601, 21.468], [0.725, 3.273, 23.281], [0.923, 3.588, 17.726], [5.972, 0.881, 21.27], [4.226, 8.525, 23.286], [9.846, 5.135, 17.484], [2.475, 8.85, 21.471], [6.383, 7.788, 18.188], [5.977, 7.379, 22.868], [1.767, 2.908, 15.915], [0.863, 9.351, 14.168], [5.973, 2.126, 22.858], [7.662, 8.485, 15.746], [4.212, 4.85, 19.611], [0.717, 0.833, 23.228], [6.122, 1.09, 19.076], [0.603, 10.165, 19.672], [2.516, 6.168, 19.214], [0.568, 2.184, 19.19], [4.242, 10.665, 19.531], [2.425, 5.155, 17.472], [7.722, 6.083, 23.245], [9.474, 7.381, 22.867], [4.222, 3.273, 23.288], [4.225, 4.717, 21.762], [2.472, 0.878, 21.275], [10.488, 0.625, 14.445], [4.225, 6.083, 23.237], [2.816, 2.638, 18.287], [0.71, 8.259, 16.001], [7.736, 3.663, 17.222], [9.554, 6.654, 15.467], [3.822, 1.806, 14.668], [2.363, 5.209, 14.376], [0.975, 7.429, 19.019], [9.457, 10.313, 17.508], [2.038, 7.248, 11.287], [5.882, 6.312, 15.277], [4.011, 7.633, 15.592], [9.926, 2.573, 16.83], [5.492, 2.524, 17.894], [10.526, 4.761, 14.866], [8.257, 10.294, 14.516], [3.714, 5.814, 12.24], [4.302, 9.09, 17.494], [7.74, 4.898, 14.894]]}, "run_times": ["melt and quench of 2 cells with the learned potential PET-MAD, 64 runs (161 atoms): 1,931 to 5,747 s each on 4 vCPUs (AMD EPYC, Intel Xeon).", "r²SCAN relaxation in VASP, 128 runs (161 atoms): 1,063 to 5,224 s each on 16 vCPUs (AMD EPYC, Intel Xeon).", "HSE06 single point in VASP, 4 runs (161 atoms): 1,303 to 2,457 s each on 16 vCPUs (AMD EPYC, Intel Xeon)."]}